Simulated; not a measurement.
{"material": "amorphous Er₀.₈Ti₀.₂O₀.₉₇N₀.₄₂ on Ge", "family": "amorphous insulators on silicon, germanium and other cubic channels", "design": {"channel": "Ge", "host": "Er", "guest": "Ti", "share": 0.2, "nitrogen": 0.3}, "what": "one cell of amorphous Er₀.₈Ti₀.₂O₀.₉₇N₀.₄₂", "formula": "Er34Ti9N18O42", "method": "Quenched from the melt with the learned potential PET-MAD, which also gave the vibrations, and relaxed with its cell in r²SCAN (our DFT code). The gap with vibrations is from one snapshot, so its difference from the gap at rest is noisy. A gap is at Γ. It passes over one filled level for every 20 anions, and up to as many empty ones that are spread over fewer than ten atoms. The optical permittivity is from r²SCAN in VASP.", "check_against_measurements": {"summary": "This method failed its check, against internal photoemission from one group on 12 channels and photoemission from seven groups on silicon. Between channels, a change in the insulator's conduction edge over the channel's valence edge was 0.68 eV off (root mean square), where 0.5 was allowed and predicting no change gives 0.70. A change of insulator was 0.69 eV off for electrons, against 0.64, and 0.87 for holes, against 0.92. Without silica, both were about twice as far off as predicting no change. Against internal photoemission, the conduction edges of insulators other than silica lay 0.5 eV too low on silicon, on average, and 0.5 eV too high on germanium. Barriers for holes were 0.7 eV too high on average, and Al₂O₃'s and HfO₂'s on silicon 0.9 to 2.3 eV too high. Nine of the alloy channels weren't compared, SiGe among them. The channel's gap, which the barrier for electrons subtracts, is unchecked, as are the density, the permittivity and the bonds.", "properties": {}}, "known_limit": "Where our DFT code holds a lanthanide's 4f shell in the core, it uses pslibrary's PAW files with an added f projector. That projector was set by agreement with VASP, so a repeat in VASP isn't wholly independent.", "caveats": ["The learned potential treated Er as Y. DFT has Er with its 4f shell in the core, so the edges leave out any 4f levels.", "By our own rule, a cell is partly crystallised if its cations' strongest Bragg peak is over half a perfect crystal's. Glassy ones have 0.15 to 0.4 of it, and some lie between.", "The hybrid's gaps of these glasses can miss those of real films by about 2 eV either way. Silica's is 9.9 eV against a measured 8.9 (Afanas'ev and Stesmans, 2000)."], "quench_ps": 13.8, "partly_crystallised": false, "density_g_cm3": 7.508, "optical_permittivity_zz": 4.587, "gap_ev": {"r2scan": 2.834, "hse06": 3.638, "dielectric_dependent_pbe0": 4.122, "dielectric_dependent_pbe0_with_vibrations": 4.071}, "cations": {"Er": {"anions_around": 5.765, "median_bond_angstrom": 2.262}, "Ti": {"anions_around": 4.333, "median_bond_angstrom": 1.898}}, "largest_force_left_ev_angstrom": 0.045, "structure_from_learned_potential": {"lattice_angstrom": [[11.726, 0.0, 0.0], [0.0, 11.726, 0.0], [0.0, 0.0, 11.726]], "sites_fractional": [["O", 0.7823, 0.4752, 0.1797], ["Er", 0.214, 0.1832, 0.6489], ["Er", 0.5413, 0.7895, 0.4062], ["Er", 0.0292, 0.2086, 0.8862], ["O", 0.7483, 0.6157, 0.6559], ["O", 0.8779, 0.7991, 0.6695], ["Ti", 0.2736, 0.2642, 0.3777], ["Er", 0.1421, 0.8182, 0.3692], ["Er", 0.8676, 0.5064, 0.7745], ["Er", 0.0933, 0.507, 0.0214], ["O", 0.6229, 0.3822, 0.3937], ["N", 0.432, 0.9574, 0.3141], ["Er", 0.5746, 0.0386, 0.6835], ["Er", 0.9927, 0.1064, 0.4095], ["O", 0.8073, 0.6547, 0.8713], ["O", 0.2349, 0.3908, 0.9279], ["O", 0.8812, 0.2454, 0.4813], ["O", 0.9758, 0.7345, 0.3705], ["Er", 0.356, 0.5035, 0.5611], ["O", 0.179, 0.8333, 0.8831], ["Er", 0.9427, 0.5938, 0.2442], ["Er", 0.8521, 0.8748, 0.3254], ["O", 0.0946, 0.0781, 0.5638], ["O", 0.3737, 0.0883, 0.0462], ["N", 0.7687, 0.8856, 0.8847], ["Ti", 0.0903, 0.3028, 0.2214], ["O", 0.3402, 0.8703, 0.0655], ["Ti", 0.1432, 0.6531, 0.6034], ["O", 0.0402, 0.2925, 0.6987], ["Er", 0.0068, 0.9328, 0.6384], ["N", 0.5698, 0.9844, 0.1045], ["O", 0.0591, 0.9681, 0.2849], ["Er", 0.665, 0.6307, 0.2054], ["N", 0.2666, 0.6141, 0.9792], ["Ti", 0.7622, 0.7608, 0.7619], ["N", 0.3351, 0.1583, 0.4908], ["N", 0.1116, 0.2786, 0.383], ["Er", 0.6451, 0.5305, 0.5198], ["O", 0.5795, 0.711, 0.0572], ["Ti", 0.427, 0.0285, 0.4582], ["N", 0.9646, 0.3996, 0.9151], ["Ti", 0.3738, 0.469, 0.976], ["Er", 0.5809, 0.8603, 0.9451], ["O", 0.6678, 0.306, 0.9449], ["Ti", 0.2696, 0.7084, 0.8549], ["O", 0.9266, 0.2644, 0.2113], ["Er", 0.2687, 0.2317, 0.03], ["O", 0.7365, 0.1009, 0.7456], ["O", 0.4897, 0.6476, 0.5342], ["Er", 0.3975, 0.6984, 0.129], ["O", 0.4, 0.5071, 0.1384], ["N", 0.2248, 0.7139, 0.2353], ["Er", 0.5602, 0.1645, 0.0126], ["N", 0.0883, 0.4587, 0.2053], ["O", 0.4453, 0.9086, 0.5711], ["N", 0.2728, 0.2754, 0.2173], ["O", 0.0897, 0.2011, 0.0704], ["N", 0.8894, 0.4956, 0.4218], ["N", 0.5684, 0.095, 0.4767], ["Er", 0.3181, 0.975, 0.8991], ["N", 0.3709, 0.3923, 0.3984], ["N", 0.021, 0.5575, 0.6583], ["O", 0.4022, 0.7958, 0.8517], ["O", 0.6754, 0.8902, 0.3466], ["O", 0.9089, 0.9574, 0.4889], ["Er", 0.6393, 0.0577, 0.2879], ["Er", 0.8235, 0.3353, 0.039], ["Er", 0.451, 0.7561, 0.6744], ["Er", 0.1495, 0.4434, 0.7636], ["N", 0.0093, 0.6611, 0.0675], ["O", 0.1267, 0.8059, 0.5635], ["Er", 0.8651, 0.7687, 0.016], ["Er", 0.955, 0.0716, 0.1309], ["O", 0.4674, 0.4949, 0.8637], ["Er", 0.8772, 0.6642, 0.5199], ["O", 0.5147, 0.2117, 0.6995], ["Er", 0.8591, 0.22, 0.6584], ["O", 0.9843, 0.9087, 0.0508], ["O", 0.4358, 0.3195, 0.0235], ["Er", 0.4699, 0.3543, 0.224], ["Ti", 0.8265, 0.0357, 0.8606], ["O", 0.5965, 0.2209, 0.1885], ["Er", 0.5849, 0.3609, 0.784], ["N", 0.2697, 0.6305, 0.7075], ["O", 0.7087, 0.6724, 0.4121], ["O", 0.4972, 0.0148, 0.8564], ["O", 0.8123, 0.7357, 0.1899], ["O", 0.8301, 0.0535, 0.2688], ["O", 0.2156, 0.1319, 0.8416], ["Er", 0.1355, 0.7971, 0.0766], ["O", 0.4988, 0.669, 0.2805], ["O", 0.253, 0.3658, 0.6399], ["O", 0.9568, 0.0667, 0.7714], ["Er", 0.2465, 0.5316, 0.2927], ["Er", 0.0368, 0.4157, 0.5034], ["Er", 0.5051, 0.2728, 0.5153], ["N", 0.8612, 0.1423, 0.9733], ["N", 0.1834, 0.5719, 0.4747], ["O", 0.7603, 0.3698, 0.7025], ["Ti", 0.423, 0.9768, 0.1529], ["O", 0.5211, 0.432, 0.6189], ["O", 0.6131, 0.8152, 0.7343], ["Er", 0.8007, 0.3508, 0.3385]]}, "structure_after_r2scan": {"lattice_angstrom": [[11.617, -0.075, -0.2], [-0.075, 11.602, -0.163], [-0.2, -0.163, 11.561]], "sites_fractional": [["O", 0.7811, 0.4785, 0.1776], ["Er", 0.218, 0.1826, 0.6523], ["Er", 0.5469, 0.7937, 0.4086], ["Er", 0.0312, 0.2094, 0.8849], ["O", 0.7505, 0.6083, 0.6485], ["O", 0.8772, 0.8001, 0.6664], ["Ti", 0.2722, 0.2674, 0.3804], ["Er", 0.1398, 0.8215, 0.3732], ["Er", 0.8678, 0.5075, 0.7729], ["Er", 0.0965, 0.5078, 0.0217], ["O", 0.6231, 0.3829, 0.3959], ["N", 0.4366, 0.9509, 0.3134], ["Er", 0.5708, 0.0413, 0.6861], ["Er", 0.9917, 0.1088, 0.4106], ["O", 0.8036, 0.6543, 0.8678], ["O", 0.2306, 0.3839, 0.928], ["O", 0.8845, 0.2541, 0.48], ["O", 0.9752, 0.7362, 0.3734], ["Er", 0.3541, 0.5006, 0.5688], ["O", 0.1808, 0.8319, 0.8826], ["Er", 0.9449, 0.5938, 0.2412], ["Er", 0.8564, 0.8772, 0.3234], ["O", 0.0989, 0.0751, 0.5616], ["O", 0.3713, 0.0867, 0.0457], ["N", 0.7656, 0.8849, 0.8852], ["Ti", 0.0871, 0.304, 0.2191], ["O", 0.3415, 0.8661, 0.0638], ["Ti", 0.1411, 0.6518, 0.6033], ["O", 0.0436, 0.2857, 0.7003], ["Er", 0.0062, 0.934, 0.6349], ["N", 0.5715, 0.985, 0.105], ["O", 0.053, 0.9663, 0.2912], ["Er", 0.6672, 0.6376, 0.2063], ["N", 0.2687, 0.6115, 0.9801], ["Ti", 0.7602, 0.7615, 0.757], ["N", 0.3373, 0.1606, 0.4898], ["N", 0.1089, 0.2783, 0.3809], ["Er", 0.6313, 0.5369, 0.5156], ["O", 0.5749, 0.7141, 0.0607], ["Ti", 0.4274, 0.0292, 0.457], ["N", 0.9656, 0.3993, 0.9136], ["Ti", 0.3731, 0.4654, 0.9794], ["Er", 0.5805, 0.8599, 0.9469], ["O", 0.6658, 0.3018, 0.9494], ["Ti", 0.2738, 0.708, 0.8573], ["O", 0.9218, 0.268, 0.2045], ["Er", 0.2677, 0.229, 0.0314], ["O", 0.7381, 0.0984, 0.7372], ["O", 0.4819, 0.6506, 0.5322], ["Er", 0.3967, 0.6982, 0.1345], ["O", 0.3962, 0.5069, 0.1454], ["N", 0.2243, 0.7173, 0.2398], ["Er", 0.5565, 0.1673, 0.0176], ["N", 0.0918, 0.4608, 0.2025], ["O", 0.4384, 0.9161, 0.5743], ["N", 0.275, 0.2721, 0.2193], ["O", 0.0891, 0.1973, 0.0714], ["N", 0.8952, 0.4967, 0.4113], ["N", 0.5719, 0.0952, 0.4777], ["Er", 0.3196, 0.974, 0.898], ["N", 0.3751, 0.3961, 0.404], ["N", 0.0192, 0.553, 0.6575], ["O", 0.4076, 0.7969, 0.8512], ["O", 0.6778, 0.8835, 0.3327], ["O", 0.9008, 0.9673, 0.4909], ["Er", 0.6428, 0.0562, 0.2907], ["Er", 0.8276, 0.3368, 0.0365], ["Er", 0.4422, 0.7635, 0.6697], ["Er", 0.1478, 0.4417, 0.7637], ["N", 0.0109, 0.6611, 0.0625], ["O", 0.1281, 0.8078, 0.5662], ["Er", 0.8671, 0.7675, 0.0149], ["Er", 0.9522, 0.0723, 0.1286], ["O", 0.4697, 0.4867, 0.8708], ["Er", 0.8742, 0.6593, 0.5154], ["O", 0.5129, 0.2138, 0.7007], ["Er", 0.8599, 0.2174, 0.6559], ["O", 0.988, 0.9089, 0.0505], ["O", 0.4344, 0.3164, 0.0305], ["Er", 0.4673, 0.3553, 0.2307], ["Ti", 0.8278, 0.034, 0.8551], ["O", 0.5926, 0.2191, 0.1968], ["Er", 0.5891, 0.3613, 0.7869], ["N", 0.2696, 0.6273, 0.709], ["O", 0.7091, 0.6731, 0.4122], ["O", 0.4988, 0.0164, 0.8581], ["O", 0.8187, 0.7354, 0.1873], ["O", 0.8315, 0.0558, 0.2676], ["O", 0.2173, 0.1282, 0.8416], ["Er", 0.1377, 0.7976, 0.0752], ["O", 0.5026, 0.67, 0.2841], ["O", 0.2502, 0.3649, 0.6409], ["O", 0.9587, 0.0655, 0.7687], ["Er", 0.2484, 0.5373, 0.2971], ["Er", 0.0323, 0.4121, 0.5021], ["Er", 0.5088, 0.2748, 0.5166], ["N", 0.8637, 0.144, 0.9698], ["N", 0.1821, 0.5674, 0.4753], ["O", 0.7632, 0.3625, 0.7086], ["Ti", 0.4249, 0.9766, 0.1528], ["O", 0.523, 0.435, 0.6237], ["O", 0.6102, 0.8135, 0.7227], ["Er", 0.7972, 0.3545, 0.3324]]}, "run_times": ["r²SCAN and HSE06 on the channel's crystal in our DFT code (8 atoms): 44 s on 16 vCPUs (Intel Xeon).", "melt, quench and vibrations of the glass with PET-MAD, 6 runs (103 atoms): 1,986 to 2,089 s each on 4 vCPUs (AMD EPYC).", "r²SCAN relaxation of the glass in our DFT code, 6 runs (103 atoms): 227 to 1,022 s each on 16 vCPUs (AMD EPYC, Intel Xeon).", "levels of the glass in our DFT code, once with HSE06 and twice with dielectric-dependent PBE0, 6 runs (103 atoms): 323 to 1,323 s each on 16 vCPUs (AMD EPYC, Intel Xeon).", "melt and quench of the insulator on the channel with PET-MAD, 10 runs (231 atoms): 591 to 1,296 s each on 16 vCPUs (AMD EPYC, Intel Xeon).", "r²SCAN relaxation of the stack in our DFT code, 10 runs (231 atoms): 467 to 836 s each on 16 vCPUs (AMD EPYC, Intel Xeon)."]}